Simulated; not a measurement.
{"material": "amorphous Ti₅₆Ge₃₁Al₇La₆ oxide", "family": "optical oxide films and glasses", "design": {"base": "Ti", "second": "Ge", "second_percent": 31, "third": "Al", "third_percent": 7, "fourth": "La", "fourth_percent": 6}, "nominal_atomic_percent": {"Al": 2.39, "Ge": 10.56, "La": 2.04, "O": 65.93, "Ti": 19.08}, "method": "One cell of this glass, which learned potentials quenched from the melt and DFT then relaxed. One cell's values scatter about the glass's. Springs kept the hot anions from pairing. So fast a quench leaves more disorder than a real glass has, and the composition may really crystallise or unmix. VASP then calculated the cells in r²SCAN+rVV10 at one k-point, without spin. A cell counts as relaxed if no force is over 0.15 eV/Å. A learned potential proposes how the ions follow a strain or a field, and directions in which it slides are pinned. That can leave one cell's modulus a fifth too high. The moduli are Voigt's averages, an upper bound. Neighbours are counted within 1.32 times the cation's usual distance to its three nearest anions, and their means are over the cations. The mean bond length averages each kind of bond's median. The formation energy is from the elements' crystals and molecules, whose runs had their own cutoff and k-meshes, with no correction. The electrons' responses are plain r²SCAN's. The spectrum is of independent electrons on a finer mesh, with the empty bands raised by HSE06's shift. Tauc's line is fitted where α is 30,000 to 200,000 per cm, and no gap is given where it ends well below the cells' lowest transitions. The index is at 633 nm, from ε∞ in a finite field, with that spectrum's dispersion.", "check_against_measurements": {"summary": "Against measurements on dense films and bulk glasses of oxides and oxynitrides, this method's mean error, and its root-mean-square error in a change, were: density 1% low and 5% (45 cases); Young's modulus 18% low and 21% (29 cases); index 1% high and 3% (34 cases); dielectric constant κ 3% low and 37% (76 cases); Tauc gap 13% low and 23% (31 cases, and 1 with no value). Over amorphous materials of all sorts, they were 1% high and 2% for 50 bond lengths, and 1% high and 13% for 53 coordination numbers. No formation energy or thermal conductivity was compared.", "properties": {"density": {"bar": "met", "least_change_taken_as_resolved": "12%"}, "Young's modulus": {"bar": "missed, with an error in a change of 21% (23% among films), against a bar of 11% and 64% for predicting no change", "least_change_taken_as_resolved": "26%"}, "refractive index": {"bar": "missed, with an error in a change of 4.1% among films, against a bar of 3.5% and 19% for predicting no change", "least_change_taken_as_resolved": "7%"}, "dielectric constant κ": {"bar": "missed, with an error in a change of 37% (45% among films), against a bar of 15% and 90% for predicting no change", "least_change_taken_as_resolved": "57%"}, "Tauc gap": {"bar": "missed, with an error in a change of 23%, against a bar of 9% and 39% for predicting no change", "least_change_taken_as_resolved": "26%"}, "mean bond length": {"bar": "missed, with an error in a change of 2.7% among films, against a bar of 2% and 22% for predicting no change", "least_change_taken_as_resolved": "4%"}, "mean coordination number": {"bar": "missed, with an error in a change of 13% (15% among films), against a bar of 10% and 69% for predicting no change", "least_change_taken_as_resolved": "17%"}}}, "atoms_in_the_cell": {"Al": 2, "Ge": 10, "La": 2, "O": 64, "Ti": 19}, "density_g_per_cm3": 4.053, "youngs_modulus_gpa": 100.733, "mean_coordination": 5.091, "mean_bond_length_angstrom": 1.943, "formation_energy_ev_per_atom": -2.839, "bulk_modulus_gpa": 77.87, "shear_modulus_gpa": 39.214, "failures": [], "structure_from_the_learned_potential": {"cubic_cell_side_angstrom": 10.705, "positions_angstrom": {"Al": [[3.581, 6.203, 0.581], [2.664, 10.449, 6.869]], "Ge": [[4.05, 7.948, 8.643], [6.534, 3.413, 2.033], [5.314, 10.239, 5.445], [6.371, 6.571, 9.855], [0.558, 10.678, 0.729], [0.315, 5.426, 9.1], [7.452, 4.165, 6.378], [6.558, 7.281, 5.628], [2.234, 7.59, 2.8], [10.154, 9.699, 6.445]], "La": [[7.12, 10.256, 8.477], [0.529, 6.717, 5.548]], "O": [[9.492, 2.618, 2.308], [6.821, 1.693, 2.137], [9.699, 1.171, 4.684], [10.06, 5.683, 7.647], [3.407, 2.662, 6.006], [3.619, 1.314, 2.616], [1.944, 6.76, 1.224], [1.086, 10.202, 6.272], [8.891, 3.669, 10.534], [1.943, 4.939, 6.252], [8.435, 9.607, 2.476], [10.254, 9.294, 0.459], [6.449, 10.695, 4.246], [6.585, 7.469, 0.64], [7.671, 8.217, 6.877], [2.079, 10.406, 10.626], [3.178, 1.034, 8.006], [1.69, 1.547, 4.415], [3.561, 10.505, 5.26], [5.825, 3.571, 6.331], [7.356, 7.773, 4.142], [3.336, 4.41, 0.698], [10.364, 6.586, 10.223], [7.553, 5.915, 6.449], [9.83, 8.885, 4.911], [3.073, 9.144, 7.955], [3.733, 2.083, 0.087], [10.564, 1.386, 0.037], [7.63, 5.783, 9.032], [8.411, 8.351, 9.403], [3.711, 3.733, 8.411], [8.946, 7.258, 1.7], [9.136, 0.282, 7.078], [0.427, 2.609, 6.592], [9.466, 6.088, 4.195], [5.82, 8.071, 8.923], [7.661, 4.53, 2.697], [2.817, 4.075, 3.715], [5.394, 6.061, 4.909], [0.812, 0.221, 2.476], [0.43, 7.631, 2.992], [4.256, 6.569, 2.212], [8.253, 3.135, 7.612], [8.038, 1.274, 9.606], [1.358, 2.745, 1.823], [5.634, 0.639, 6.8], [10.424, 4.913, 1.811], [3.816, 7.859, 10.442], [2.825, 9.2, 2.802], [4.898, 5.614, 10.045], [0.223, 3.624, 4.183], [7.109, 9.947, 0.383], [5.012, 3.895, 2.747], [0.704, 3.927, 9.855], [5.288, 9.688, 2.078], [8.519, 3.506, 5.147], [2.652, 6.683, 4.245], [1.96, 6.079, 8.815], [10.267, 8.18, 7.363], [5.326, 8.572, 5.942], [5.719, 2.501, 8.869], [4.168, 6.617, 7.49], [6.308, 3.594, 0.274], [4.887, 10.312, 9.895]], "Ti": [[4.738, 2.368, 7.191], [3.385, 0.592, 9.785], [2.611, 0.196, 3.479], [9.33, 4.425, 3.441], [8.697, 7.149, 7.977], [5.403, 8.996, 0.477], [10.453, 3.135, 0.563], [1.811, 3.206, 5.302], [0.033, 1.841, 3.344], [8.976, 8.061, 3.504], [10.678, 6.579, 1.318], [4.598, 3.573, 10.101], [3.035, 5.233, 7.655], [9.513, 2.077, 6.253], [8.525, 8.702, 0.561], [6.851, 10.641, 2.462], [3.063, 3.107, 2.097], [4.227, 5.502, 3.683], [7.628, 2.911, 9.481]]}}, "structure_relaxed_by_dft": {"cubic_cell_side_angstrom": 10.702, "positions_angstrom": {"Al": [[3.577, 6.205, 0.579], [2.659, 10.458, 6.872]], "Ge": [[4.05, 7.946, 8.627], [6.536, 3.413, 2.038], [5.31, 10.239, 5.443], [6.379, 6.579, 9.855], [0.555, 10.667, 0.733], [0.322, 5.412, 9.085], [7.445, 4.155, 6.365], [6.551, 7.277, 5.645], [2.227, 7.578, 2.797], [10.154, 9.696, 6.444]], "La": [[7.115, 10.254, 8.486], [0.516, 6.701, 5.54]], "O": [[9.492, 2.628, 2.315], [6.842, 1.694, 2.126], [9.708, 1.17, 4.686], [10.052, 5.666, 7.636], [3.391, 2.673, 6.03], [3.621, 1.299, 2.609], [1.941, 6.751, 1.213], [1.081, 10.227, 6.269], [8.896, 3.675, 10.527], [1.938, 4.938, 6.234], [8.428, 9.602, 2.47], [10.263, 9.267, 0.468], [6.44, 10.689, 4.234], [6.584, 7.485, 0.647], [7.679, 8.21, 6.894], [2.084, 10.408, 10.631], [3.187, 1.027, 8.021], [1.69, 1.553, 4.407], [3.554, 10.517, 5.264], [5.815, 3.557, 6.302], [7.347, 7.777, 4.152], [3.332, 4.412, 0.699], [10.371, 6.588, 10.197], [7.548, 5.907, 6.443], [9.826, 8.873, 4.911], [3.062, 9.117, 7.911], [3.754, 2.097, 0.115], [10.542, 1.38, 0.048], [7.641, 5.783, 9.036], [8.412, 8.352, 9.415], [3.712, 3.726, 8.423], [8.94, 7.258, 1.693], [9.119, 0.275, 7.079], [0.429, 2.602, 6.586], [9.457, 6.1, 4.176], [5.821, 8.078, 8.924], [7.663, 4.542, 2.684], [2.812, 4.067, 3.708], [5.377, 6.064, 4.913], [0.803, 0.22, 2.482], [0.421, 7.639, 2.973], [4.247, 6.571, 2.215], [8.247, 3.134, 7.607], [8.044, 1.281, 9.611], [1.354, 2.741, 1.821], [5.634, 0.641, 6.803], [10.426, 4.919, 1.802], [3.806, 7.852, 10.428], [2.823, 9.19, 2.815], [4.908, 5.614, 10.056], [0.223, 3.647, 4.184], [7.09, 9.951, 0.382], [5.008, 3.88, 2.754], [0.718, 3.92, 9.859], [5.277, 9.683, 2.085], [8.527, 3.502, 5.135], [2.631, 6.668, 4.247], [1.966, 6.062, 8.781], [10.272, 8.177, 7.368], [5.325, 8.576, 5.964], [5.726, 2.519, 8.86], [4.198, 6.592, 7.494], [6.314, 3.584, 0.277], [4.872, 10.309, 9.886]], "Ti": [[4.742, 2.362, 7.193], [3.388, 0.618, 9.804], [2.611, 0.193, 3.482], [9.332, 4.426, 3.437], [8.712, 7.153, 7.993], [5.385, 9.004, 0.48], [10.449, 3.14, 0.568], [1.808, 3.213, 5.291], [0.037, 1.84, 3.342], [8.966, 8.049, 3.506], [10.674, 6.587, 1.299], [4.603, 3.591, 10.104], [3.052, 5.216, 7.626], [9.508, 2.067, 6.258], [8.515, 8.708, 0.574], [6.849, 10.635, 2.448], [3.065, 3.093, 2.092], [4.223, 5.497, 3.68], [7.627, 2.915, 9.48]]}}, "run_times": ["melt and quench on the learned potential PET-MAD-S 1.6 (with VASP's single points, to correct its pressure), 6 runs (97 to 102 atoms): 7,145 to 12,545 s each on 4 vCPUs (AMD EPYC).", "r²SCAN+rVV10 relaxation in VASP, 6 runs (97 to 102 atoms): 611 to 2,698 s each on 16 vCPUs (AMD EPYC, Intel Xeon).", "r²SCAN response to a field in VASP, 4 runs (97 to 102 atoms): 2,455 to 3,629 s each on 16 vCPUs (AMD EPYC).", "r²SCAN+rVV10 force constants in VASP, 4 runs (97 to 102 atoms): 1,290 to 2,768 s each on 16 vCPUs (AMD EPYC, Intel Xeon).", "r²SCAN+rVV10 elastic constants in VASP, 6 runs (97 to 102 atoms): 2,533 to 3,428 s each on 16 vCPUs (AMD EPYC, Intel Xeon).", "HSE06 levels in VASP, 4 runs (97 to 102 atoms): 399 to 564 s each on 16 vCPUs (AMD EPYC).", "r²SCAN optical spectrum in VASP, 4 runs (97 to 102 atoms): 1,094 to 1,670 s each on 16 vCPUs (AMD EPYC)."]}